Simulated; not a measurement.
{"series": "dissociative adsorption, as the face changes (reaction: PH₂C(CH₃)₃(g) → PH₂* + C(CH₃)₃*; crystal: Si; cover of the other sites: H)", "what_changes": "the face", "about": "These values are gathered from the members' own records, and the series may have further members that aren't given here. A pair of members is compared in the methods that have both. The methods disagree on it if two put it in opposite orders, each by more than any stated margin, and it's otherwise too close to tell if one is within that margin. Signs are counted likewise. A percentage is null where the mean size is within the margin. Agreement between methods doesn't show that they're right.", "quantities": [{"quantity": "the adsorption energy, in eV", "methods_and_checks": ["Plane-wave PAW DFT on slabs in the DFT code, with no zero-point terms. A learned potential proposed the structures, r²SCAN+rVV10 converged them, and any other method is a single point on those. This sort of step missed our check against measurements. Against 3 measured activation energies of hydrides' and HCl's sticking on Si(001) and Ge(001), with zero-point terms added and the lowest of our mechanisms for each, r²SCAN+rVV10 was off by 0.33 eV on average (98% of their mean size), and too low in each. On the same structures the error was 0.26 eV (77%) in HSE06-D3(BJ), 0.21 eV (62%) in rev-vdW-DF2, 0.19 eV (57%) in RPBE. An apparent activation energy of sticking is only a rough measure of the saddle's energy from the gas. RPBE has no dispersion term, so can put a state that dispersion binds, as it does a large adsorbed molecule, far too high. The methods' agreement is therefore also counted without it."], "members": [{"member": "(001)-2×1 with rebonded SB steps, at two neighbouring rebonded atoms at a step's foot (bare Si and bare Si)", "r²SCAN+rVV10": -1.63, "HSE06-D3(BJ)": -1.86, "rev-vdW-DF2": -1.69, "RPBE": -0.76}, {"member": "(001)-2×1, at the two atoms of one dimer (bare Si and bare Si)", "r²SCAN+rVV10": -1.64, "HSE06-D3(BJ)": -1.83, "rev-vdW-DF2": -1.48, "RPBE": -0.59}], "agreement": {"margin": 0.03, "all methods but RPBE": {"on_each_member's_sign": {"agree": 2, "disagree": 0}, "on_each_pair's_order": {"agree": 0, "disagree": 0, "too_close_to_tell": 1}}, "all methods": {"on_each_member's_sign": {"agree": 2, "disagree": 0}, "on_each_pair's_order": {"agree": 0, "disagree": 0, "too_close_to_tell": 1}}, "HSE06-D3(BJ) against r²SCAN+rVV10": {"on_each_member's_sign": {"agree": 2, "disagree": 0}, "on_each_pair's_order": {"agree": 0, "disagree": 0, "too_close_to_tell": 1}, "mean_difference": -0.21, "mean_absolute_difference_as_percent_of_the_mean_size": 12.8, "mean_absolute_difference_in_changes_between_members_as_percent_of_their_mean_size": null}, "rev-vdW-DF2 against r²SCAN+rVV10": {"on_each_member's_sign": {"agree": 2, "disagree": 0}, "on_each_pair's_order": {"agree": 0, "disagree": 0, "too_close_to_tell": 1}, "mean_difference": 0.05, "mean_absolute_difference_as_percent_of_the_mean_size": 6.7, "mean_absolute_difference_in_changes_between_members_as_percent_of_their_mean_size": null}, "RPBE against r²SCAN+rVV10": {"on_each_member's_sign": {"agree": 2, "disagree": 0}, "on_each_pair's_order": {"agree": 0, "disagree": 0, "too_close_to_tell": 1}, "mean_difference": 0.96, "mean_absolute_difference_as_percent_of_the_mean_size": 58.7, "mean_absolute_difference_in_changes_between_members_as_percent_of_their_mean_size": null}}}, {"quantity": "the reaction energy, in eV", "methods_and_checks": ["Plane-wave PAW DFT on slabs in the DFT code, with no zero-point terms. A learned potential proposed the structures, r²SCAN+rVV10 converged them, and any other method is a single point on those. This sort of step missed our check against measurements. Against 3 measured activation energies of hydrides' and HCl's sticking on Si(001) and Ge(001), with zero-point terms added and the lowest of our mechanisms for each, r²SCAN+rVV10 was off by 0.33 eV on average (98% of their mean size), and too low in each. On the same structures the error was 0.26 eV (77%) in HSE06-D3(BJ), 0.21 eV (62%) in rev-vdW-DF2, 0.19 eV (57%) in RPBE. An apparent activation energy of sticking is only a rough measure of the saddle's energy from the gas. RPBE has no dispersion term, so can put a state that dispersion binds, as it does a large adsorbed molecule, far too high. The methods' agreement is therefore also counted without it."], "members": [{"member": "(001)-2×1 with rebonded SB steps, at two neighbouring rebonded atoms at a step's foot (bare Si and bare Si)", "r²SCAN+rVV10": -2.83, "HSE06-D3(BJ)": -3.03, "rev-vdW-DF2": -2.81, "RPBE": -1.78, "ωB97M-V": -3.29}, {"member": "(001)-2×1, at the two atoms of one dimer (bare Si and bare Si)", "r²SCAN+rVV10": -2.79, "HSE06-D3(BJ)": -2.95, "rev-vdW-DF2": -2.56, "RPBE": -1.52}, {"member": "(110), at two bonded surface atoms (bare Si and bare Si)", "r²SCAN+rVV10": -2.04, "HSE06-D3(BJ)": -2.24, "rev-vdW-DF2": -1.81, "RPBE": -0.54}], "agreement": {"margin": 0.03, "all methods but RPBE": {"on_each_member's_sign": {"agree": 3, "disagree": 0}, "on_each_pair's_order": {"agree": 3, "disagree": 0}}, "all methods": {"on_each_member's_sign": {"agree": 3, "disagree": 0}, "on_each_pair's_order": {"agree": 3, "disagree": 0}}, "HSE06-D3(BJ) against r²SCAN+rVV10": {"on_each_member's_sign": {"agree": 3, "disagree": 0}, "on_each_pair's_order": {"agree": 3, "disagree": 0}, "mean_difference": -0.187, "mean_absolute_difference_as_percent_of_the_mean_size": 7.3, "mean_absolute_difference_in_changes_between_members_as_percent_of_their_mean_size": 5.1}, "rev-vdW-DF2 against r²SCAN+rVV10": {"on_each_member's_sign": {"agree": 3, "disagree": 0}, "on_each_pair's_order": {"agree": 3, "disagree": 0}, "mean_difference": 0.16, "mean_absolute_difference_as_percent_of_the_mean_size": 6.3, "mean_absolute_difference_in_changes_between_members_as_percent_of_their_mean_size": 26.6}, "RPBE against r²SCAN+rVV10": {"on_each_member's_sign": {"agree": 3, "disagree": 0}, "on_each_pair's_order": {"agree": 3, "disagree": 0}, "mean_difference": 1.27, "mean_absolute_difference_as_percent_of_the_mean_size": 49.9, "mean_absolute_difference_in_changes_between_members_as_percent_of_their_mean_size": 57.0}}}]}